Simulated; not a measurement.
{"formula": "Sr3Pd3In8", "space_group": "Immm", "property": "orbital make-up of the electronic states", "method": {"name": "r²SCAN, with Löwdin's projections of the states", "program": "our DFT code", "known_error": "In our tests on 61 crystals, our DFT code and VASP agreed within 0.05 eV on a centre and 1 point on a share nine times in ten, but another choice of orbitals often changes a share by 10 to 60% of itself, and typically moves a centre by 0.1 eV, or by 0.3 for an early metal's d and 0.7 for a metal's p."}, "notes": ["Our DFT code projects the states on free atoms' orbitals, made orthogonal by Löwdin's method, and our own script averages over energy, so counts and shares are approximate.", "A shell's centre is the mean energy of the middle 80% of its filled states, over all its element's atoms, and its marks are the means around their 10% and 90% points. Its count includes its share of the bonds, so a formally empty shell has one too.", "Energies are from the Fermi level, and states are counted down to −12 eV, or −17 for In 5s and In 5p. A shell may have gaps between its marks, so its centre is a mean and needn't be a level. Weight in a distant band can pull a mark far out, and the centre too.", "Densities of states are of both spins, and are converged to about 5%, except beside narrow peaks and in dips. Those at the Fermi level are averaged over about 0.1 eV, so beside a steep edge they take in its tail.", "The rest of the states lies in shells that aren't named, such as most elements' outer s, or in no orbital, as between the atoms. Most metals' empty p shells aren't projected on, so their neighbours' counts and shares take in part of that weight.", "The empty d shell of Sr is projected on for the shares, and not for the counts.", "The d shell of Sr is wide enough to take in part of the neighbours' states, so its weight at the Fermi level can be too high.", "These states are calculated without spin–orbit coupling, which would split In 5p."], "values": {"filled_shells": {"Pd 4d": {"electrons_per_atom": 9.5, "centre_eV": -2.89, "lower_mark_eV": -4.0, "upper_mark_eV": -1.9}, "In 5s": {"electrons_per_atom": 1.2, "centre_eV": -5.73, "lower_mark_eV": -8.2, "upper_mark_eV": -1.8}, "In 5p": {"electrons_per_atom": 2.3, "centre_eV": -2.59, "lower_mark_eV": -6.5, "upper_mark_eV": -0.4}}, "states_at_the_fermi_level_per_eV_per_atom": 0.32, "mean_states_per_eV_per_atom_in_ranges_from_the_fermi_level": {"−1.5 to 0 eV": 0.49, "−0.3 to 0 eV": 0.34, "0 to 0.3 eV": 0.34, "0 to 1.5 eV": 0.34}, "shares_at_the_fermi_level_percent": {"In 5p": 58, "Sr 4d": 21, "Pd 4d": 9, "In 5s": 6, "the rest": 6}, "states_at_the_fermi_level_per_eV_per_atom_of_its_element": {"Sr 4d": 0.31, "Pd 4d": 0.13, "In 5s": 0.035, "In 5p": 0.32}}, "structure": {"cell": {"a": 4.703, "b": 11.047, "c": 13.568}, "sites": [["Sr", "2a", 0, 0, 0], ["Sr", "4i", 0, 0, 0.3358], ["Pd", "2d", 0.5, 0, 0.5], ["Pd", "4h", 0, 0.2407, 0.5], ["In", "8l", 0, 0.2866, 0.1132], ["In", "8l", 0, 0.3628, 0.3243]], "relaxed_in": "r²SCAN", "starting_structure": "a calculated one from the Alexandria database"}, "ground_state": {"method": "r²SCAN", "program": "our DFT code", "energy_above_hull_meV_per_atom": 43, "magnetic_order": "none"}, "notes_on_the_results": {"notes": ["Within 1.5 eV of the Fermi level the density of states, per eV and atom and averaged over about 0.1 eV, is highest (0.60) at −0.60 eV. Within 1.5 eV of the Fermi level it is lowest (0.31) at +1.45 eV."]}, "run_times": {"this_property": ["Our DFT code, r²SCAN single point with density of states, 2 runs (14 atoms, 8×8×8 k-mesh, 15×15×15 k-mesh for the density of states): 2.1 to 2.5 min each on 16 vCPUs (AMD EPYC).", "Of these, the runs added for the analysis of the shells (methods run: r²SCAN) used 34 vCPU-minutes.", "Of these, the runs added for the analysis of the Fermi level (methods run: r²SCAN) used 41 vCPU-minutes.", "A calculation may also rest on runs that weren't added for it."]}}